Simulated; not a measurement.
{"material": "amorphous SiO₂/largely crystalline HfO₂ with an oxide layer of 75% Zr and 25% Mg", "family": "dipole layers between amorphous silica and largely crystalline hafnia", "design": {"dopant": "Mg", "codopant": "Zr", "share": 75}, "added_cations_1e14_per_cm2": {"Mg": 1.81, "Zr": 5.44}, "method": "Learned potentials made this structure. NEP89 quenched the two films, and PET-MAD relaxed them, and then, with every mass set to 25 u, melted the middle of the stack at 5000 K, held it at 3200 K for 4.5 ps, cooled it to 1400 K in 9 ps and then to 100 K, and relaxed it. r²SCAN at 500 eV (PAW, Γ point, dipole correction) then relaxed it for up to 12 steps, towards 0.12 eV/Å. Atoms tagged 0 stayed where the potentials put them, and those tagged 2 moved as one body. The undoped stacks' and crystalline oxides' values were calculated beforehand in the DFT code, with the same PAW files. A threshold shift is the vacuum step of a blank, which is the same stack with a layer of HfO₂, less this stack's.", "check_against_measurements": "This method missed its check: for six elements, differences between mean shifts were 0.32 V off, where 0.25 was allowed and predicting no change gives 0.44. That supports a large change's direction, and not its size. The other quantities are unchecked. No measured shift was compared for Zr.", "limits": "There is no silicon channel, gate metal or fixed charge, and the layer was put at the interface by hand. The potentials have no explicit long-range electrostatics. PET-MAD's energies favour large dipoles more than r²SCAN's do, so it probably exaggerates differences between layers. The slab's free faces can set its gap. The melt's height is fixed by an assumed volume for each oxide, which the added thickness mostly repeats.", "note": "This is one small glass. Its step scatters from glass to glass by 0.6 to 1.2 V, depending on the layer, so only the mean of many is a prediction. A state's shares are as the DFT code divides it among the atoms, and another division would give other shares.", "zero_of_the_shifts": "The blank only adds HfO₂ to HfO₂, which should shift nothing, yet its vacuum step lies 0.26 ± 0.05 V from that of the stack with no layer, for an unknown cause. So the zero of these shifts is unsure by about that much, and those from the blank were mostly more negative than the measured ones. This layer's mean shift is negative from the blank and positive from the stack with no layer, so the calculation doesn't show which way it moves a threshold.", "threshold_shift_of_all_cells_V": {"mean": -0.092, "standard_error": 0.061, "cells": 128, "mean_from_the_stack_with_no_layer": 0.173}, "r2SCAN": {"vacuum_step_hafnia_less_silica_eV": -0.34, "slab_gap_eV": 3.808, "highest_filled_state_shares": {"O": 0.94, "Si": 0.0, "Hf": 0.06, "Zr": 0.0, "Mg": 0.0}, "lowest_empty_state_shares": {"O": 0.36, "Si": 0.01, "Hf": 0.22, "Zr": 0.41, "Mg": 0.01}, "threshold_shift_V": -0.114, "largest_force_left_eV_per_angstrom": 0.074, "dopants": {"Mg": {"effective_coordination_number": 4.3, "oxygen_bond_angstrom": 2.03, "share_of_its_oxygens_on_Si": 0.67, "share_of_its_oxygens_on_Hf": 0.33}, "Zr": {"effective_coordination_number": 5.09, "oxygen_bond_angstrom": 2.071, "share_of_its_oxygens_on_Si": 0.44, "share_of_its_oxygens_on_Hf": 0.59}}, "Si_O_Si_bridges": 40, "oxygens_on_one_Si": 16, "O_O_bonds": 0}, "structure_from_the_learned_potentials": {"cell_angstrom": [10.5, 10.5, 29.0], "elements": "O O Si Si Si O O O Si O O Si O O Si O Si O Si Si O O O O O Si O Si O O O O Si O Si Si O O Si O O O O Si O O O O O O Si O O Si O O O O O O Si O Si O Si Si O O O Si Si O O O O O O O Hf O O Hf O Hf O Hf Hf O Hf O Hf Hf O O Hf O O O Hf O O O O O O Hf O O Hf O O Hf O O Hf O Hf O Hf O Hf Hf Hf O Hf O Hf O O O Hf O O O O O O O O O Hf O O Hf O Zr O O O Zr O O Zr O O O Mg O Mg O O O Zr Zr Zr O", "tags": "1110001110011001101110100001111000000010001001111010111100111110101110002211112111212211122112112221222112211121111121111221221112121211221111121111111111111111111111", "positions_angstrom": [[5.715, 0.215, 11.152], [10.125, 7.366, 11.512], [1.048, 6.729, 11.078], [5.177, 0.056, 6.862], [10.236, 8.836, 7.248], [8.065, 0.122, 8.562], [0.493, 1.78, 12.749], [0.425, 9.878, 11.814], [7.329, 2.558, 13.897], [1.141, 4.42, 7.642], [4.697, 5.555, 5.682], [0.404, 0.975, 11.368], [7.025, 0.936, 13.959], [2.021, 5.082, 5.277], [1.091, 3.98, 6.076], [1.24, 5.408, 11.974], [3.495, 10.386, 15.836], [6.965, 6.523, 6.825], [9.127, 10.152, 9.666], [4.803, 4.92, 9.48], [1.171, 6.361, 9.493], [5.476, 10.496, 8.425], [8.003, 6.904, 9.21], [4.266, 1.364, 6.463], [8.49, 2.088, 6.833], [3.159, 6.142, 5.808], [2.283, 10.496, 5.492], [5.58, 0.992, 9.724], [1.654, 1.502, 10.503], [9.676, 1.052, 10.315], [5.452, 6.353, 9.92], [9.384, 10.019, 6.452], [2.674, 8.983, 6.006], [4.204, 9.258, 6.583], [2.622, 1.268, 6.476], [8.585, 3.684, 6.489], [8.774, 4.814, 7.669], [2.877, 6.382, 7.395], [2.745, 0.838, 9.545], [6.706, 0.15, 6.256], [2.934, 7.616, 5.124], [1.292, 8.655, 6.837], [2.157, 7.83, 11.562], [8.154, 0.487, 6.984], [1.854, 2.555, 5.897], [8.561, 9.351, 10.972], [3.209, 4.773, 9.364], [4.249, 0.682, 14.638], [6.528, 8.866, 13.803], [9.471, 7.399, 7.056], [6.577, 7.301, 13.307], [7.084, 4.106, 5.898], [6.989, 7.146, 11.76], [6.718, 3.408, 10.86], [6.158, 3.401, 14.648], [3.013, 9.786, 10.07], [10.009, 3.853, 5.643], [5.543, 4.683, 8.046], [4.233, 8.645, 12.586], [0.751, 4.422, 17.44], [9.67, 8.819, 12.076], [5.187, 3.934, 10.712], [2.992, 9.219, 11.615], [2.164, 1.002, 8.035], [7.03, 6.312, 10.368], [2.068, 5.464, 8.458], [7.567, 4.767, 10.547], [4.108, 1.685, 9.692], [7.58, 8.951, 20.087], [8.352, 6.4, 7.688], [6.032, 5.204, 6.572], [10.206, 9.215, 8.829], [9.358, 3.284, 22.232], [1.852, 10.145, 21.613], [10.01, 1.742, 20.1], [0.512, 8.083, 15.897], [3.64, 8.765, 15.932], [0.495, 1.843, 17.693], [3.295, 8.545, 22.061], [9.914, 6.688, 17.732], [7.785, 4.365, 20.273], [8.804, 8.336, 18.554], [9.937, 8.628, 23.876], [6.012, 3.537, 21.151], [1.883, 1.55, 23.538], [3.064, 1.508, 21.875], [2.253, 1.633, 13.719], [4.981, 5.686, 20.789], [8.442, 1.464, 18.472], [4.112, 3.327, 22.028], [8.67, 1.366, 22.027], [0.623, 0.016, 19.912], [3.166, 3.204, 18.223], [6.794, 4.701, 22.772], [5.992, 10.458, 20.99], [8.713, 3.017, 14.573], [9.749, 6.978, 21.99], [7.196, 7.692, 23.803], [5.92, 6.565, 22.851], [2.247, 6.921, 18.044], [9.863, 10.12, 21.736], [1.488, 3.5, 21.738], [1.964, 8.596, 23.691], [6.773, 2.125, 22.226], [10.466, 8.374, 19.75], [0.61, 6.871, 23.451], [1.706, 6.76, 21.753], [2.136, 1.487, 20.01], [6.031, 7.492, 19.875], [2.489, 5.039, 19.918], [1.876, 4.976, 23.761], [4.165, 5.058, 18.636], [8.714, 3.294, 17.669], [4.728, 5.049, 16.687], [4.829, 1.892, 18.361], [9.247, 8.783, 13.636], [8.703, 5.188, 21.992], [6.613, 1.397, 17.658], [1.28, 3.172, 19.138], [7.528, 6.738, 18.758], [1.108, 6.724, 19.773], [3.007, 5.121, 22.052], [0.495, 3.333, 23.432], [7.535, 1.109, 20.14], [8.366, 8.488, 22.398], [9.879, 1.368, 23.72], [3.525, 8.732, 18.282], [10.256, 5.156, 19.934], [3.907, 0.328, 17.33], [7.363, 10.282, 22.396], [1.241, 6.195, 16.488], [9.899, 5.159, 23.773], [9.544, 10.247, 18.346], [5.38, 8.336, 21.614], [7.388, 6.814, 21.429], [5.138, 9.42, 19.314], [3.925, 6.712, 23.113], [4.291, 10.469, 22.299], [4.756, 7.051, 18.383], [4.856, 1.561, 20.304], [8.699, 5.085, 18.546], [2.85, 8.2, 20.137], [2.523, 6.07, 14.872], [0.671, 10.218, 23.326], [3.029, 3.324, 13.189], [1.665, 4.661, 13.728], [7.178, 2.892, 12.303], [9.52, 0.809, 15.807], [8.454, 8.712, 16.486], [6.184, 5.178, 15.432], [1.653, 9.754, 18.196], [7.876, 5.574, 16.504], [5.377, 10.382, 13.044], [1.941, 0.297, 15.439], [10.434, 5.463, 15.035], [2.942, 0.134, 12.481], [3.706, 7.552, 14.31], [7.686, 6.458, 14.145], [8.179, 10.052, 14.807], [6.728, 2.167, 9.779], [5.297, 6.5, 13.974], [1.254, 3.002, 14.948], [9.074, 7.007, 15.482], [10.108, 2.905, 16.064], [0.364, 10.044, 16.604], [5.576, 3.721, 19.042]]}, "structure_after_r2SCAN": {"cell_angstrom": [10.5, 10.5, 29.0], "elements": "O O Si Si Si O O O Si O O Si O O Si O Si O Si Si O O O O O Si O Si O O O O Si O Si Si O O Si O O O O Si O O O O O O Si O O Si O O O O O O Si O Si O Si Si O O O Si Si O O O O O O O Hf O O Hf O Hf O Hf Hf O Hf O Hf Hf O O Hf O O O Hf O O O O O O Hf O O Hf O O Hf O O Hf O Hf O Hf O Hf Hf Hf O Hf O Hf O O O Hf O O O O O O O O O Hf O O Hf O Zr O O O Zr O O Zr O O O Mg O Mg O O O Zr Zr Zr O", "tags": "1110001110011001101110100001111000000010001001111010111100111110101110002211112111212211122112112221222112211121111121111221221112121211221111121111111111111111111111", "positions_angstrom": [[5.824, 0.234, 11.074], [10.152, 7.294, 11.452], [1.076, 6.687, 11.013], [5.177, 0.056, 6.862], [10.236, 8.836, 7.248], [8.065, 0.122, 8.562], [0.609, 1.704, 12.73], [0.408, 9.796, 11.842], [7.525, 2.376, 13.684], [1.141, 4.42, 7.642], [4.697, 5.555, 5.682], [0.421, 0.873, 11.377], [7.208, 0.758, 13.736], [2.021, 5.082, 5.277], [1.091, 3.98, 6.076], [1.286, 5.308, 11.793], [3.64, 10.194, 15.615], [6.965, 6.523, 6.825], [9.118, 10.131, 9.668], [4.802, 4.91, 9.482], [1.166, 6.411, 9.416], [5.476, 10.496, 8.425], [8.006, 6.938, 9.18], [4.266, 1.364, 6.463], [8.49, 2.088, 6.833], [3.159, 6.142, 5.808], [2.283, 10.496, 5.492], [5.6, 1.022, 9.679], [1.675, 1.346, 10.496], [9.675, 1.009, 10.353], [5.443, 6.349, 9.908], [9.384, 10.019, 6.452], [2.674, 8.983, 6.006], [4.204, 9.258, 6.583], [2.622, 1.268, 6.476], [8.585, 3.684, 6.489], [8.774, 4.814, 7.669], [2.877, 6.382, 7.395], [2.779, 0.76, 9.517], [6.706, 0.15, 6.256], [2.934, 7.616, 5.124], [1.292, 8.655, 6.837], [2.207, 7.758, 11.532], [8.154, 0.487, 6.984], [1.854, 2.555, 5.897], [8.562, 9.294, 10.954], [3.206, 4.774, 9.371], [4.42, 0.58, 14.49], [6.571, 8.712, 13.799], [9.471, 7.399, 7.056], [6.649, 7.182, 13.216], [7.084, 4.106, 5.898], [7.058, 7.167, 11.67], [6.769, 3.396, 10.755], [6.353, 3.183, 14.463], [3.088, 9.688, 9.946], [10.009, 3.853, 5.643], [5.543, 4.683, 8.046], [4.426, 8.496, 12.333], [0.773, 4.207, 17.236], [9.671, 8.724, 12.034], [5.225, 3.921, 10.702], [3.131, 9.092, 11.475], [2.164, 1.002, 8.035], [7.032, 6.314, 10.308], [2.068, 5.464, 8.458], [7.583, 4.776, 10.462], [4.104, 1.66, 9.7], [7.754, 8.689, 19.825], [8.352, 6.4, 7.688], [6.032, 5.204, 6.572], [10.206, 9.215, 8.829], [9.55, 3.02, 21.938], [2.044, 9.881, 21.319], [10.221, 1.508, 19.788], [0.648, 7.894, 15.678], [3.791, 8.579, 15.626], [0.711, 1.577, 17.404], [3.486, 8.281, 21.768], [10.104, 6.469, 17.483], [7.972, 4.087, 19.975], [8.995, 8.074, 18.335], [10.128, 8.365, 23.582], [6.212, 3.274, 20.857], [2.074, 1.286, 23.244], [3.255, 1.245, 21.581], [2.434, 1.524, 13.578], [5.154, 5.437, 20.488], [8.585, 1.173, 18.136], [4.304, 3.063, 21.734], [8.861, 1.102, 21.733], [0.812, -0.237, 19.64], [3.308, 2.967, 17.933], [6.985, 4.437, 22.478], [6.186, 10.187, 20.697], [8.932, 2.805, 14.319], [9.94, 6.715, 21.697], [7.387, 7.428, 23.509], [6.112, 6.301, 22.557], [2.463, 6.616, 17.763], [10.055, 9.856, 21.443], [1.679, 3.237, 21.444], [2.155, 8.333, 23.398], [6.968, 1.861, 21.92], [10.674, 8.117, 19.51], [0.801, 6.607, 23.158], [1.898, 6.496, 21.459], [2.332, 1.226, 19.72], [6.212, 7.21, 19.587], [2.647, 4.769, 19.639], [2.067, 4.712, 23.467], [4.307, 4.817, 18.347], [8.849, 3.018, 17.399], [4.837, 4.771, 16.404], [4.986, 1.674, 18.081], [9.258, 8.592, 13.588], [8.894, 4.924, 21.699], [6.751, 1.113, 17.347], [1.439, 2.913, 18.912], [7.745, 6.459, 18.526], [1.29, 6.467, 19.503], [3.198, 4.857, 21.758], [0.686, 3.069, 23.138], [7.728, 0.835, 19.832], [8.557, 8.224, 22.104], [10.07, 1.104, 23.426], [3.733, 8.465, 17.999], [10.42, 4.92, 19.713], [4.061, 0.072, 17.118], [7.554, 10.018, 22.102], [1.353, 5.985, 16.248], [10.091, 4.895, 23.479], [9.739, 9.977, 18.123], [5.571, 8.072, 21.32], [7.574, 6.55, 21.143], [5.337, 9.139, 19.019], [4.116, 6.448, 22.819], [4.482, 10.205, 22.006], [4.965, 6.792, 18.056], [5.05, 1.294, 19.998], [8.914, 4.815, 18.271], [3.054, 7.924, 19.84], [2.63, 5.892, 14.624], [0.862, 9.954, 23.032], [3.159, 3.192, 12.943], [1.764, 4.491, 13.506], [7.34, 2.782, 12.113], [9.555, 0.596, 15.726], [8.521, 8.453, 16.324], [6.331, 4.972, 15.219], [1.826, 9.476, 17.921], [8.046, 5.341, 16.258], [5.522, 10.24, 12.925], [2.095, 0.118, 15.226], [10.558, 5.289, 14.78], [3.046, -0.044, 12.386], [3.782, 7.364, 14.033], [7.775, 6.276, 13.95], [8.196, 9.857, 14.781], [6.719, 2.212, 9.62], [5.384, 6.32, 13.797], [1.5, 2.882, 14.839], [9.203, 6.832, 15.245], [10.277, 2.681, 15.858], [0.54, 9.858, 16.379], [5.735, 3.485, 18.743]]}, "run_times": ["melt and quench of 2 cells with the learned potential PET-MAD, 64 runs (166 atoms): 2,265 to 5,915 s each on 4 vCPUs (AMD EPYC, Intel Xeon).", "r²SCAN relaxation, 128 runs (166 atoms): 116 to 1,186 s each on 16 vCPUs (AMD EPYC, Intel Xeon).", "HSE06 single point, 4 runs (166 atoms): 663 to 795 s each on 16 vCPUs (AMD EPYC, Intel Xeon)."]}